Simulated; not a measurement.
{"formula": "Zr3Ru4Ga", "space_group": "P4/mmm", "property": "Mössbauer parameters", "of": {"nucleus": "99Ru"}, "method": {"name": "r²SCAN", "program": "dft", "known_error": "In our tests its isomer shifts missed 11 measured ones by 0.06 mm/s on average, of a range of 1.9."}, "notes": ["The parameters are for atoms at rest. Velocities are for the γ ray of 89.4 keV. The coupling is eQVzz, for the excited level's tabulated quadrupole moment Q of +231 mb (Stone, IAEA, INDC(NDS)-0833, 2021). A site's number counts its element's sites in the structure's order.", "The isomer shift is against Ru metal, from the density at the nucleus by a straight line that is fitted to the measured shifts of 11 sites. Four of those are complex ions, which we calculated in salts of our own choice. We haven't compared this nucleus's calculated couplings with measured ones."], "structure": {"cell": {"a": 3.226, "c": 12.593}, "sites": [["Zr", "1a", 0, 0, 0], ["Zr", "2g", 0, 0, 0.2632], ["Ru", "2h", 0.5, 0.5, 0.1287], ["Ru", "2h", 0.5, 0.5, 0.3866], ["Ga", "1b", 0, 0, 0.5]], "relaxed_in": "r²SCAN", "starting_structure": "a calculated one from the Alexandria database"}, "values": {"sites": {"Ru1": {"isomer_shift_mm_per_s": -0.04, "quadrupole_coupling_mm_per_s": 0.02, "Vzz_1e21_V_per_m2": 0.28, "asymmetry": 0, "Vzz_axis": "along c"}, "Ru2": {"isomer_shift_mm_per_s": -0.38, "quadrupole_coupling_mm_per_s": -0.6, "Vzz_1e21_V_per_m2": -7.76, "asymmetry": 0, "Vzz_axis": "along c (towards a neighbouring Ru)"}}, "mean_isomer_shift_mm_per_s": -0.21}, "ground_state": {"method": "r²SCAN", "program": "dft", "energy_above_hull_meV_per_atom": 27, "magnetic_order": "none"}, "notes_on_the_results": {"notes": ["By Löwdin's projections, Ru1's d orbitals hold 7.43 electrons, and dxy + dx²−y² − (dxz + dyz)/2 − dz² is +0.02, with z along the axis of Vzz; Ru2's d orbitals hold 7.47 electrons, and dxy + dx²−y² − (dxz + dyz)/2 − dz² is −0.11, with z along the axis of Vzz. These counts move charge from anions to cations, so they compare only between sites with like neighbours, and to about 0.03 electron. A positive imbalance makes Vzz more positive, but uneven p orbitals, which aren't counted, often outweigh it.", "The remaining notes are on the crystal's structure and ground state.", "The crystal lies 27 meV per atom above another structure of this formula, one built by analogy with a form of Zr₃Ru₄In, in space group R-3m."]}, "run_times": {"this_property": ["r²SCAN single point with electric field gradients (8 atoms, 3,240 k-points): 12 s on 16 vCPUs (AMD EPYC).", "r²SCAN single point with electric field gradients (8 atoms, 1,452 k-points): 22 s on 4 vCPUs (AMD EPYC).", "r²SCAN single point (8 atoms, 676 k-points): 16 s on 4 vCPUs (AMD EPYC).", "Together these used 5.7 vCPU-minutes."]}}